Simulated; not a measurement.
{"formula": "BaAuSbSe3", "space_group": "P2_1/m", "property": "Bader charges", "method": {"name": "r²SCAN+rVV10, with Bader's analysis of the density", "program": "our DFT code", "known_error": "In our tests on over 100 crystals, our DFT code's and VASP's mean charges of an element differed by 0.01 e in the median, and by about 0.3 e at most, in perchlorates, where our DFT code's match a calculation with all the electrons."}, "notes": ["Sites are numbered by element in the order of the structure's list, and are given only where an element's atoms differ by 0.05 e or more.", "A Bader charge is not an oxidation state: in a salt it's usually smaller, and in an alloy it also counts how the atoms share the space.", "Our own script averages the atoms' charges, and gives any maximum of the density on a bond between two like atoms of a non-metal or metalloid to those atoms.", "The values leave out spin–orbit coupling.", "The remaining notes are on the crystal's structure and ground state.", "Without spin–orbit coupling, a narrow gap in r²SCAN+rVV10 of a compound of Sb, Te, Hg or Tl can be too wide as well as too narrow.", "With spin–orbit coupling a gap in r²SCAN+rVV10 is usually too narrow, so it needn't be nearer the real one than the gap without."], "caution": "The crystal's structure or ground state is in some doubt; see the notes after the results.", "values": {"mean_charges_e": {"Ba": 1.43, "Au": -0.08, "Sb": 1.1, "Se": -0.82}, "charges_of_unlike_sites_e": {"Se1": -0.88, "Se2": -0.9, "Se3": -0.67}, "mean_basin_volumes_Å3": {"Ba": 26.9, "Au": 22.1, "Sb": 21.4, "Se": 31.6}}, "structure": {"cell": {"a": 8.507, "b": 4.247, "c": 9.461, "beta": 104.84}, "sites": [["Ba", "2e", 0.1979, 0.25, 0.2574], ["Au", "2e", 0.0894, 0.25, 0.5828], ["Sb", "2e", 0.675, 0.25, 0.1473], ["Se", "2e", 0.1037, 0.25, 0.8773], ["Se", "2e", 0.5562, 0.25, 0.8463], ["Se", "2e", 0.7366, 0.25, 0.4699]], "relaxed_in": "r²SCAN+rVV10", "starting_structure": "a calculated one from the Alexandria database"}, "ground_state": {"method": "r²SCAN+rVV10", "program": "our DFT code", "energy_above_hull_meV_per_atom": 116, "magnetic_order": "none"}, "notes_on_the_results": {"notes": ["The remaining notes are on the crystal's structure and ground state.", "Started from a learned potential's guess instead, DFT relaxes the crystal into another form, with space group P2_1/m and 27.21 Å³ per atom, which is 40 meV per atom lower, and which the energy above the hull doesn't count."]}, "run_times": {"this_property": ["Our DFT code, r²SCAN+rVV10 single point with Bader charges (12 atoms, 120 k-points): 18 s on 16 vCPUs (AMD EPYC)."]}}